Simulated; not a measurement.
{"material": "amorphous SiO₂/largely crystalline HfO₂ with an oxide layer of 50% C and 50% Y", "family": "dipole layers between amorphous silica and largely crystalline hafnia", "design": {"dopant": "Y", "codopant": "C", "share": 50}, "added_cations_1e14_per_cm2": {"C": 3.63, "Y": 3.63}, "method": "Learned potentials made this structure. NEP89 quenched the two films, and PET-MAD relaxed them, and then, with every mass set to 25 u, melted the middle of the stack at 5000 K, held it at 3200 K for 4.5 ps, cooled it to 1400 K in 9 ps and then to 100 K, and relaxed it. r²SCAN at 500 eV (PAW, Γ point, dipole correction) then relaxed it for up to 12 steps, towards 0.12 eV/Å. Atoms tagged 0 stayed where the potentials put them, and those tagged 2 moved as one body. The undoped stacks' and crystalline oxides' values were calculated beforehand in the DFT code, with the same PAW files. A threshold shift is the vacuum step of a blank, which is the same stack with a layer of HfO₂, less this stack's. In trials with C alone, no chain of bonds joined the silica to the hafnia in 12 of 16 cells. The shift of such a cell is that of two separate faces with the oxide between them, and not of a bonded gate stack. About half of the carbon was free CO₂.", "check_against_measurements": "This method missed its check: for six elements, differences between mean shifts were 0.32 V off, where 0.25 was allowed and predicting no change gives 0.44. That supports a large change's direction, and not its size. The other quantities are unchecked. No measured shift was compared for C. Measured with Y alone, in other stacks: −0.14 V for 0.1 nm of its oxide, and −0.22 V for 0.7 nm (Zheng et al., IEEE Transactions on Electron Devices, 2022).", "limits": "There is no silicon channel, gate metal or fixed charge, and the layer was put at the interface by hand. The potentials have no explicit long-range electrostatics. PET-MAD's energies favour large dipoles more than r²SCAN's do, so it probably exaggerates differences between layers. The slab's free faces can set its gap. The melt's height is fixed by an assumed volume for each oxide, which the added thickness mostly repeats.", "note": "This is one small glass. Its step scatters from glass to glass by 0.6 to 1.2 V, depending on the layer, so only the mean of many is a prediction. A state's shares are as the DFT code divides it among the atoms, and another division would give other shares.", "zero_of_the_shifts": "The blank only adds HfO₂ to HfO₂, which should shift nothing, yet its vacuum step lies 0.26 ± 0.05 V from that of the stack with no layer, for an unknown cause. So the zero of these shifts is unsure by about that much, and those from the blank were mostly more negative than the measured ones.", "threshold_shift_of_all_cells_V": {"mean": -0.481, "standard_error": 0.088, "cells": 124, "mean_from_the_stack_with_no_layer": -0.215}, "r2SCAN": {"vacuum_step_hafnia_less_silica_eV": -1.125, "slab_gap_eV": 4.482, "highest_filled_state_shares": {"O": 0.95, "Si": 0.0, "Hf": 0.05, "Y": 0.0, "C": 0.0}, "lowest_empty_state_shares": {"O": 0.39, "Si": 0.0, "Hf": 0.61, "Y": 0.0, "C": 0.0}, "threshold_shift_V": 0.329, "largest_force_left_eV_per_angstrom": 0.057, "dopants": {"C": {"effective_coordination_number": 2.4, "oxygen_bond_angstrom": 1.217, "share_of_its_oxygens_on_Si": 0.0, "share_of_its_oxygens_on_Hf": 0.3}, "Y": {"effective_coordination_number": 6.14, "oxygen_bond_angstrom": 2.313, "share_of_its_oxygens_on_Si": 0.04, "share_of_its_oxygens_on_Hf": 0.74}}, "Si_O_Si_bridges": 46, "oxygens_on_one_Si": 4, "O_O_bonds": 0}, "structure_from_the_learned_potentials": {"cell_angstrom": [10.5, 10.5, 30.0], "elements": "O Si O O Si O O O Si O O O Si Si O O Si O O Si Si Si O O O O O O O Si Si O O Si O Si Si O Si O O O O O O O Si O O Si O Si O Si O Si O O O Si O O O Si O O Si Si O O O O O O Hf O O Hf O Hf O Hf O O Hf O O O O O O Hf O O Hf Hf O O Hf O Hf O O O O O O Hf Hf Hf O Hf O Hf Hf O Hf O O O O Hf O O O Hf Hf O O Hf O O O Hf O O Hf O O O Hf O O O O Y O O Y C O O O Y C O O O C O O O O Y O C", "tags": "1110100111100111100000000110110111001101000010001111101001101001000010112221222212112121221121211111221121111122211211221122122112221211122212211111111111111111111111", "positions_angstrom": [[10.401, 8.56, 12.455], [9.402, 9.865, 12.323], [5.987, 6.172, 9.272], [5.727, 4.44, 7.466], [4.839, 8.764, 11.558], [9.86, 3.636, 6.066], [4.069, 10.345, 7.805], [8.268, 9.684, 13.464], [0.723, 1.755, 12.043], [6.788, 3.779, 9.77], [5.076, 7.853, 12.865], [3.89, 1.062, 5.463], [5.192, 7.603, 6.25], [6.068, 0.901, 10.991], [0.835, 4.734, 10.151], [3.126, 5.913, 9.411], [1.5, 6.067, 9.465], [2.062, 2.992, 5.815], [9.553, 6.292, 6.224], [6.739, 4.906, 8.624], [4.602, 10.347, 6.26], [10.162, 10.208, 6.692], [0.714, 2.523, 8.003], [4.682, 3.587, 5.378], [3.867, 2.398, 7.721], [8.689, 5.795, 18.846], [2.225, 1.362, 12.423], [0.279, 1.008, 5.895], [8.854, 2.226, 9.139], [8.591, 8.721, 9.599], [3.622, 2.554, 6.102], [0.917, 7.278, 10.409], [4.844, 1.459, 11.908], [8.053, 9.036, 14.965], [6.201, 0.14, 6.427], [4.479, 6.776, 9.094], [10.154, 7.295, 11.467], [0.53, 1.574, 10.447], [4.22, 1.172, 8.747], [3.155, 1.062, 9.959], [7.399, 4.626, 5.49], [4.439, 8.884, 5.553], [8.222, 4.952, 7.937], [5.248, 6.187, 5.456], [5.689, 1.203, 9.425], [1.017, 6.368, 7.932], [5.783, 4.693, 5.874], [9.318, 7.638, 8.56], [10.224, 5.876, 12.259], [10.418, 4.457, 11.486], [3.527, 9.691, 11.839], [3.413, 0.78, 11.548], [10.176, 0.734, 12.723], [8.778, 4.847, 6.391], [6.106, 9.783, 11.249], [7.301, 9.563, 6.93], [8.658, 9.953, 6.151], [0.56, 3.319, 12.437], [5.283, 3.192, 15.081], [10.303, 7.266, 7.316], [7.416, 1.727, 11.306], [10.142, 0.188, 8.246], [4.367, 7.405, 7.621], [8.006, 2.897, 10.335], [7.586, 9.566, 8.533], [0.325, 8.695, 6.662], [10.347, 1.604, 9.014], [0.586, 2.57, 6.387], [8.95, 3.914, 11.138], [6.732, 8.081, 6.528], [9.008, 9.92, 10.697], [4.503, 7.935, 10.223], [8.768, 9.504, 22.607], [5.269, 6.781, 22.806], [1.77, 8.255, 24.192], [10.398, 0.227, 20.973], [3.511, 1.86, 24.616], [0.016, 0.419, 23.086], [5.262, 4.252, 22.61], [0.016, 5.668, 23.093], [1.666, 0.377, 19.001], [5.271, 8.254, 24.197], [3.708, 5.456, 21.05], [4.618, 7.7, 16.189], [7.017, 0.417, 23.093], [5.037, 7.838, 18.986], [7.015, 1.857, 24.621], [7.054, 5.374, 20.922], [0.019, 9.55, 24.559], [1.767, 6.781, 22.804], [2.785, 5.532, 18.13], [8.979, 4.411, 20.34], [1.766, 1.531, 22.8], [8.568, 0.2, 19.013], [8.763, 3.004, 24.197], [1.56, 9.454, 20.428], [3.619, 10.417, 20.708], [5.576, 5.012, 18.772], [6.975, 1.567, 19.316], [0.272, 3.247, 19.893], [1.763, 3.003, 24.193], [7.022, 9.551, 24.569], [8.524, 2.81, 19.007], [2.877, 2.02, 17.16], [3.519, 7.111, 24.616], [9.213, 3.789, 15.093], [5.654, 10.371, 18.899], [5.723, 9.071, 17.21], [3.759, 1.015, 18.788], [5.124, 4.074, 20.514], [0.016, 1.856, 24.617], [3.517, 5.668, 23.091], [8.768, 6.781, 22.805], [5.412, 9.205, 20.545], [10.221, 1.512, 19.029], [8.766, 1.534, 22.804], [5.612, 6.94, 14.525], [6.557, 2.719, 20.79], [3.521, 9.553, 24.568], [0.02, 7.108, 24.62], [3.658, 9.848, 17.478], [8.732, 9.411, 20.526], [5.274, 9.502, 22.611], [5.267, 1.53, 22.807], [3.528, 2.982, 19.779], [8.77, 8.255, 24.194], [7.016, 5.666, 23.094], [10.471, 5.575, 20.988], [5.513, 5.25, 15.87], [3.516, 0.417, 23.09], [7.007, 4.299, 24.571], [1.773, 9.502, 22.607], [2.485, 7.87, 19.817], [5.263, 3.005, 24.196], [7.146, 8.076, 20.564], [10.495, 1.289, 17.181], [6.819, 6.536, 19.181], [8.758, 4.254, 22.613], [7.021, 7.107, 24.622], [1.764, 4.252, 22.61], [3.071, 7.468, 17.972], [0.009, 4.299, 24.567], [3.512, 4.302, 24.568], [6.938, 0.109, 20.997], [2.312, 6.998, 13.998], [1.881, 4.721, 20.167], [7.435, 7.511, 14.721], [10.079, 5.687, 16.1], [1.438, 10.363, 16.607], [2.43, 2.422, 15.906], [9.396, 8.932, 15.864], [5.673, 4.99, 13.712], [5.407, 2.197, 18.19], [4.256, 3.95, 17.271], [2.115, 8.113, 14.209], [10.267, 8.491, 19.639], [8.656, 7.52, 10.802], [7.381, 7.934, 17.766], [9.651, 4.724, 15.591], [1.992, 1.522, 15.167], [1.938, 9.237, 14.446], [2.546, 3.645, 15.69], [1.361, 8.138, 17.194], [9.689, 7.589, 17.581], [6.802, 9.795, 15.727], [5.507, 4.37, 14.839]]}, "structure_after_r2SCAN": {"cell_angstrom": [10.5, 10.5, 30.0], "elements": "O Si O O Si O O O Si O O O Si Si O O Si O O Si Si Si O O O O O O O Si Si O O Si O Si Si O Si O O O O O O O Si O O Si O Si O Si O Si O O O Si O O O Si O O Si Si O O O O O O Hf O O Hf O Hf O Hf O O Hf O O O O O O Hf O O Hf Hf O O Hf O Hf O O O O O O Hf Hf Hf O Hf O Hf Hf O Hf O O O O Hf O O O Hf Hf O O Hf O O O Hf O O Hf O O O Hf O O O O Y O O Y C O O O Y C O O O C O O O O Y O C", "tags": "1110100111100111100000000110110111001101000010001111101001101001000010112221222212112121221121211111221121111122211211221122122112221211122212211111111111111111111111", "positions_angstrom": [[10.359, 8.585, 12.452], [9.417, 9.92, 12.237], [5.983, 6.17, 9.275], [5.727, 4.44, 7.466], [4.876, 8.8, 11.478], [9.86, 3.636, 6.066], [4.069, 10.345, 7.805], [8.179, 9.813, 13.264], [0.761, 1.793, 12.041], [6.792, 3.785, 9.771], [5.179, 7.873, 12.745], [3.89, 1.062, 5.463], [5.192, 7.603, 6.25], [6.098, 0.928, 10.95], [0.833, 4.762, 10.15], [3.121, 5.932, 9.427], [1.497, 6.093, 9.471], [2.062, 2.992, 5.815], [9.553, 6.292, 6.224], [6.739, 4.906, 8.624], [4.602, 10.347, 6.26], [10.162, 10.208, 6.692], [0.714, 2.523, 8.003], [4.682, 3.587, 5.378], [3.867, 2.398, 7.721], [8.38, 6.045, 18.484], [2.269, 1.404, 12.392], [0.279, 1.008, 5.895], [8.858, 2.239, 9.117], [8.602, 8.734, 9.576], [3.622, 2.554, 6.102], [0.894, 7.305, 10.406], [4.885, 1.477, 11.881], [7.947, 9.282, 14.792], [6.201, 0.14, 6.427], [4.479, 6.776, 9.094], [10.13, 7.317, 11.461], [0.537, 1.602, 10.445], [4.22, 1.172, 8.747], [3.166, 1.057, 9.955], [7.399, 4.626, 5.49], [4.439, 8.884, 5.553], [8.222, 4.952, 7.937], [5.248, 6.187, 5.456], [5.698, 1.243, 9.393], [1.017, 6.368, 7.932], [5.783, 4.693, 5.874], [9.318, 7.638, 8.56], [10.194, 5.901, 12.252], [10.42, 4.485, 11.481], [3.576, 9.715, 11.838], [3.451, 0.802, 11.539], [10.227, 0.743, 12.704], [8.778, 4.847, 6.391], [6.135, 9.809, 11.154], [7.301, 9.563, 6.93], [8.658, 9.953, 6.151], [0.582, 3.355, 12.42], [5.026, 3.324, 14.795], [10.303, 7.266, 7.316], [7.452, 1.729, 11.277], [10.142, 0.188, 8.246], [4.367, 7.405, 7.621], [8.023, 2.914, 10.318], [7.586, 9.566, 8.533], [0.325, 8.695, 6.662], [10.347, 1.604, 9.014], [0.586, 2.57, 6.387], [8.962, 3.931, 11.12], [6.732, 8.081, 6.528], [9.084, 9.95, 10.613], [4.493, 7.983, 10.162], [8.454, 9.802, 22.238], [4.954, 7.079, 22.437], [1.455, 8.553, 23.823], [10.086, 0.509, 20.597], [3.196, 2.158, 24.246], [-0.299, 0.717, 22.716], [4.947, 4.55, 22.24], [-0.299, 5.966, 22.724], [1.324, 0.606, 18.583], [4.956, 8.553, 23.827], [3.394, 5.754, 20.68], [4.523, 7.867, 15.877], [6.702, 0.715, 22.724], [4.757, 8.103, 18.65], [6.7, 2.155, 24.252], [6.742, 5.664, 20.567], [-0.296, 9.848, 24.19], [1.452, 7.079, 22.435], [2.466, 5.823, 17.764], [8.672, 4.683, 20.001], [1.451, 1.829, 22.431], [8.261, 0.494, 18.65], [8.448, 3.302, 23.828], [1.246, 9.736, 20.06], [3.296, 10.696, 20.307], [5.262, 5.294, 18.418], [6.652, 1.852, 18.946], [-0.038, 3.539, 19.564], [1.448, 3.301, 23.824], [6.707, 9.849, 24.2], [8.209, 3.098, 18.684], [2.579, 2.215, 16.754], [3.204, 7.409, 24.246], [9.076, 4.044, 14.7], [5.372, 10.626, 18.54], [5.483, 9.332, 16.882], [3.434, 1.206, 18.348], [4.792, 4.364, 20.147], [-0.299, 2.154, 24.248], [3.202, 5.966, 22.722], [8.453, 7.08, 22.436], [5.106, 9.486, 20.193], [9.905, 1.815, 18.688], [8.451, 1.832, 22.434], [5.704, 7.029, 14.408], [6.216, 3.0, 20.412], [3.206, 9.851, 24.198], [-0.295, 7.407, 24.251], [3.39, 10.02, 17.124], [8.41, 9.698, 20.155], [4.959, 9.8, 22.242], [4.952, 1.828, 22.438], [3.21, 3.317, 19.328], [8.455, 8.553, 23.824], [6.701, 5.964, 22.725], [10.152, 5.874, 20.615], [5.271, 5.363, 15.644], [3.201, 0.715, 22.721], [6.692, 4.597, 24.201], [1.458, 9.8, 22.237], [2.194, 8.159, 19.465], [4.948, 3.303, 23.826], [6.834, 8.362, 20.233], [10.143, 1.653, 16.834], [6.516, 6.807, 18.852], [8.443, 4.552, 22.243], [6.706, 7.405, 24.252], [1.449, 4.55, 22.241], [2.793, 7.759, 17.63], [-0.306, 4.597, 24.197], [3.197, 4.6, 24.198], [6.628, 0.401, 20.629], [2.305, 7.24, 13.603], [1.569, 5.021, 19.796], [7.523, 7.673, 14.693], [9.984, 5.841, 15.854], [0.867, 10.562, 16.203], [2.057, 2.641, 15.56], [9.292, 9.379, 15.703], [5.842, 5.083, 13.56], [5.077, 2.422, 17.806], [3.863, 4.185, 16.977], [2.111, 8.334, 13.916], [9.952, 8.754, 19.288], [8.633, 7.562, 10.797], [7.148, 8.244, 17.492], [9.533, 4.929, 15.27], [1.531, 1.762, 14.85], [1.943, 9.436, 14.256], [2.19, 3.864, 15.342], [1.058, 8.355, 16.884], [9.429, 7.77, 17.305], [6.619, 10.009, 15.41], [5.391, 4.474, 14.613]]}, "run_times": ["melt and quench of 2 cells with the learned potential PET-MAD, 64 runs (166 atoms): 2,106 to 6,745 s each on 4 vCPUs (AMD EPYC, Intel Xeon).", "r²SCAN relaxation, 125 runs (166 atoms): 161 to 999 s each on 16 vCPUs (AMD EPYC, Intel Xeon).", "HSE06 single point, 4 runs (166 atoms): 435 to 1,223 s each on 16 vCPUs (AMD EPYC, Intel Xeon)."]}